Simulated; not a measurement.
{"series": "Adatoms on Mo(110) with Ti in a quarter of its top layer", "what_changes": "the adatom", "about": "These values are gathered from the members' own records, and the series may have further members that aren't given here. A pair of members is compared in the methods that have both. The methods disagree on it if two put it in opposite orders, each by more than any stated margin, and it's otherwise too close to tell if one is within that margin. Signs are counted likewise. A percentage is null where the mean size is within the margin. Agreement between methods doesn't show that they're right.", "quantities": [{"quantity": "barrier for hopping, in the easiest direction, in eV", "methods_and_checks": ["Plane-wave PAW in the DFT code. Sites and paths were searched on a learned potential that was corrected to each member's first method, and were converged in every semilocal one, while any hybrid's values are single points. A barrier for hopping is the highest saddle on the lowest route that was found from the adatom's lowest site to a copy of it, less that site's energy. On flat faces, mostly of metals, r²SCAN+rVV10's barriers have a median error of 26% against 87 measurements, which misses our mark of 20%. No strained, capped, alloyed or partly covered metal was among them."], "members": [{"member": "Co", "note": "Its own record lists a doubt.", "r²SCAN+rVV10": 0.587, "PBEsol": 0.693, "RPBE": 0.633}, {"member": "Cu", "r²SCAN+rVV10": 0.413, "PBEsol": 0.428, "RPBE": 0.357}, {"member": "Mo", "r²SCAN+rVV10": 1.142, "PBEsol": 1.136, "RPBE": 1.106}, {"member": "Ru", "r²SCAN+rVV10": 0.809, "PBEsol": 0.842, "RPBE": 0.799}, {"member": "W", "r²SCAN+rVV10": 1.349, "PBEsol": 1.334, "RPBE": 1.308}], "agreement": {"margin": 0.02, "all methods": {"on_each_member's_sign": {"agree": 5, "disagree": 0}, "on_each_pair's_order": {"agree": 10, "disagree": 0}}, "PBEsol against r²SCAN+rVV10": {"on_each_member's_sign": {"agree": 5, "disagree": 0}, "on_each_pair's_order": {"agree": 10, "disagree": 0}, "mean_difference": 0.0266, "mean_absolute_difference_as_percent_of_the_mean_size": 4.1, "mean_absolute_difference_in_changes_between_members_as_percent_of_their_mean_size": 11.6}, "RPBE against r²SCAN+rVV10": {"on_each_member's_sign": {"agree": 5, "disagree": 0}, "on_each_pair's_order": {"agree": 10, "disagree": 0}, "mean_difference": -0.0194, "mean_absolute_difference_as_percent_of_the_mean_size": 4.4, "mean_absolute_difference_in_changes_between_members_as_percent_of_their_mean_size": 9.7}}}, {"quantity": "adsorption energy, in eV", "methods_and_checks": ["Plane-wave PAW in the DFT code. Sites and paths were searched on a learned potential that was corrected to each member's first method, and were converged in every semilocal one, while any hybrid's values are single points. An adsorption energy is from the clean slab and the free atom, and is negative where the atom binds. Against 26 measured adsorption energies of metal atoms, nearly all on metals, r²SCAN+rVV10's median error is 26% (0.53 eV; always guessing the measured median gives 15%), and it binds too strongly in 21. That misses our mark of 10%."], "members": [{"member": "Co", "note": "Its own record lists a doubt.", "r²SCAN+rVV10": -4.307, "PBEsol": -5.225, "RPBE": -3.986}, {"member": "Cu", "r²SCAN+rVV10": -3.828, "PBEsol": -3.81, "RPBE": -3.024}, {"member": "Mo", "r²SCAN+rVV10": -4.819, "PBEsol": -5.873, "RPBE": -4.684}, {"member": "Ru", "r²SCAN+rVV10": -6.25, "PBEsol": -7.221, "RPBE": -5.811}, {"member": "W", "r²SCAN+rVV10": -6.484, "PBEsol": -7.314, "RPBE": -6.091}], "agreement": {"margin": 0.02, "all methods": {"on_each_member's_sign": {"agree": 5, "disagree": 0}, "on_each_pair's_order": {"agree": 10, "disagree": 0}}, "PBEsol against r²SCAN+rVV10": {"on_each_member's_sign": {"agree": 5, "disagree": 0}, "on_each_pair's_order": {"agree": 10, "disagree": 0}, "mean_difference": -0.751, "mean_absolute_difference_as_percent_of_the_mean_size": 14.8, "mean_absolute_difference_in_changes_between_members_as_percent_of_their_mean_size": 31.5}, "RPBE against r²SCAN+rVV10": {"on_each_member's_sign": {"agree": 5, "disagree": 0}, "on_each_pair's_order": {"agree": 10, "disagree": 0}, "mean_difference": 0.418, "mean_absolute_difference_as_percent_of_the_mean_size": 8.1, "mean_absolute_difference_in_changes_between_members_as_percent_of_their_mean_size": 20.1}}}]}